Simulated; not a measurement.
{"film": "amorphous In–Ga oxide (In:Ga = 1:2)", "defect": "one added H", "method": "Plane-wave PAW DFT in VASP 6.6.1, with the potentials In_d, Ga_d_GW, Zn, O and H, at 450 eV, in a periodic amorphous cell of about 72 metal atoms, made self-consistent at the one k-point (¼, ¼, ¼). Each run begins with a rough one in PBEsol, which in a charged cell gives a BRMIX warning, as it starts from neutral atoms. Every run is a single point at a structure that r²SCAN relaxed in our DFT code, in a cell that a learned potential had quenched. A defect's structure is a minimum from a search about one site. It needn't be the lowest there, nor its charge the stable one. The cell has one defect for about 100 O, and a uniform background cancels any charge. Its O are matched to the perfect film's by the least movement, which also names any vacant site, and a distance from the defect is from the nearest of that site and its H. r²SCAN and LAK are meta-GGAs, and HSE06 is a screened hybrid. A shift is a core electron's binding energy, as XPS sees it, less its element's mean in the perfect cell. An initial-state shift has no hole, and is that of the depth of r²SCAN's 1s level, for the metals too. A shift with the hole comes from the cost in total energy of taking an electron from one atom's O 1s, In 3d, Ga 2p or Zn 2p shell and out of the cell, while the valence electrons relax, without spin, and the atoms and the other core electrons are held. That cost less the 1s level's depth is set against its mean over eight O, or two atoms of that metal, drawn at random from the perfect cell, and the difference is added to the initial-state shift. A defect's cell is aligned with the perfect one on the levels of the half of the atoms that lie furthest from the defect. The atoms described are any hydroxyl's O, the nearest metal to any H on metal and, where electrons are trapped, the nearby metal or pair of metals whose spheres gain most s electrons in r²SCAN. Beside an H, those must also match the metals that hold the electrons in our DFT code. If that leaves no O or no metal, the most changed one is added, which is that within 4 Å whose 1s level the defect moves most, up or down. In, Ga and Zn count as bonded to O within 2.65, 2.35 and 2.5 Å, and to H within 2.45, 2.2 and 2.25, and H to O within 1.3.", "film's_making": "The film is modelled by 8 cubic, periodic and stoichiometric cells of 180 atoms, with no surface and no hydrogen of their own. A learned potential cooled each from a melt, at 10 K/ps from 1,900 to 700 K, at no pressure. r²SCAN relaxed the cells to zero pressure, though a cube keeps a shear stress of about 1 GPa, and aged them: it put a vacancy (neutral, and +2) or a proton at each O, or a hydride beside each metal atom, relaxed, undid that and relaxed again, and kept any form that was over 0.04 eV lower with no O–O or metal–metal bond. A wider search can still find lower ones. A sputtered or ALD film isn't made so, and its structure may differ.", "known_errors": "An initial-state shift can have the wrong sign beside a defect: in our first 450 or so defects, r²SCAN's hole added 0.4 to 1.0 eV at a hydroxyl, and took 0.3 to 1.0 eV from a metal with trapped electrons, 0.2 ± 0.1 from a hydride's metal and 0.1 ± 0.2 from an O beside a vacancy. Beside a charged defect that was alone, with no free carriers, the shifts would be roughly 0.2 eV higher for each positive charge and lower for each negative one, which can be 100% of them, and that isn't added. The few drawn atoms leave the zero of the shifts with a hole unsure by about 0.04 eV, or 8% of a shift of 0.5 eV. In five defects' cells, a cutoff of 600 eV or four k-points moved r²SCAN's shifts by at most 0.01 eV, or 2% of their mean size. Between gases, such shifts were within about 5% of those of PySCF with all electrons, though each metal had only two or three gases. No larger cell was tried, and no second code has repeated a film.", "lab_check": "Against hydroxyls' measured O 1s shifts in eight crystalline hydroxides and oxyhydroxides, r²SCAN's were 14% (0.16 eV) off on average, mostly too small, which passes our bar of 25%. LAK's and HSE06's were 12% off. In amorphous InGaZnO₄, ZnGa₂O₄ and ZnAl₂O₄, seven separations of O 1s from a metal's line, less the same in that metal's own oxide, were 92% (0.23 eV) off in r²SCAN, which misses that bar, though the sources themselves scatter by 0.1 to 0.3 eV. The shifts of metal–metal bonds in GaSe and InSe had the right sign and were 33% too small, but are too few for a test. No shift at a vacancy or a hydride was checked.", "series": "XPS shifts: added H atoms in amorphous In–Ga oxide (In:Ga = 1:2)", "cell": {"name": "cell 1, site 165", "atoms_with_no_defect": "In24 Ga48 O108", "side_Å": 13.02, "film's_density_g/cm³": 5.82}, "charge": "+1", "hydrogen_is": "a hydroxyl", "atoms_within_4_Å_of_the_defect_or_described_below,_by_their_numbers_in_this_cell,_xyz_in_Å": "H 180: 0.00 0.00 0.00; O 141: -0.40 -0.90 -0.11; O 91: 0.75 1.40 0.10; Ga 34: 0.45 -2.11 1.07; Ga 42: 1.66 0.86 1.61; O 102: 0.87 -0.65 2.37; In 17: -2.59 -0.50 -0.06; O 84: -2.30 1.56 0.37; In 21: 1.60 1.57 -1.91; In 20: -0.77 2.97 0.09; O 106: -1.97 -1.03 -2.23; Ga 57: -0.30 -1.07 -2.95; O 73: 2.21 -2.30 0.25; O 165: -2.38 -0.45 2.13; O 93: 2.95 -0.02 -1.57; O 101: 1.01 -2.24 -2.43; O 155: 0.46 0.55 -3.38; Ga 41: 2.57 -1.79 -1.54; Ga 59: -2.26 1.41 2.39; O 146: -0.03 3.06 -1.94; O 139: -0.18 -3.68 -0.04; O 77: 3.46 0.48 1.42; O 129: -2.71 -2.63 -0.10; O 160: 1.61 2.34 2.70; O 156: -0.56 -3.13 2.37; O 76: -1.14 3.00 2.33", "atoms": [{"line": "O 1s of atom 141", "is": "a hydroxyl's O", "neighbours_(and_how_many_O_each_metal_has)": "Ga at 1.89 Å (5 O), In at 2.22 Å (6 O); H at 0.995 Å", "from_the_defect_Å": 0.99, "in_the_perfect_film": "Ga at 1.85 Å (4 O), Ga at 1.89 Å (5 O), In at 2.28 Å (6 O)", "moved_from_there_Å": 0.24, "initial-state_shift_in_r²SCAN_eV": 0.01, "of_which_the_change_from_the_perfect_film_eV": 0.2, "shift_with_the_hole_eV": {"r²SCAN": 0.61, "LAK": 0.72, "HSE06": 0.6}}, {"line": "In 3d of atom 20", "is": "the most changed metal within 4 Å", "neighbours": "O at 2.10, 2.14, 2.16, 2.18, 2.19 and 2.27 Å; nearest metal Ga at 3.10 Å", "from_the_defect_Å": 3.06, "in_the_perfect_film": "O at 2.08, 2.17, 2.18, 2.25, 2.27 and 2.36 Å; nearest metal Ga at 3.17 Å", "moved_from_there_Å": 0.09, "initial-state_shift_in_r²SCAN_eV": -0.21, "of_which_the_change_from_the_perfect_film_eV": -0.54, "shift_with_the_hole_eV": {"r²SCAN": -0.14, "LAK": -0.16, "HSE06": -0.14}}], "other_atoms_within_4_Å": {"columns": "the atom (and its neighbours), its distance from the defect in Å, its initial-state shift in r²SCAN, and the change in that from the perfect film, in eV", "rows": ["O 91 (In2Ga, was In2Ga2) 1.59 -0.02 -0.42", "Ga 34 (5 O) 2.41 0.22 0.03", "Ga 42 (4 O) 2.46 -0.05 -0.14", "O 102 (InGa2) 2.60 0.12 -0.08", "In 17 (6 O) 2.63 -0.34 -0.05", "O 84 (In2Ga2) 2.80 -0.13 -0.15", "In 21 (6 O) 2.95 -0.10 -0.04", "O 106 (In2Ga2) 3.15 0.57 0.07", "Ga 57 (4 O) 3.15 0.47 0.43", "O 73 (Ga3) 3.20 0.57 0.10", "O 165 (InGa2) 3.22 -0.18 -0.17", "O 93 (InGa2) 3.34 0.05 0.16", "O 101 (Ga3) 3.45 0.79 0.18", "O 155 (InGa2) 3.46 0.44 0.42", "Ga 41 (4 O) 3.49 0.24 -0.01", "Ga 59 (5 O) 3.58 0.04 -0.07", "O 146 (In3Ga) 3.63 0.34 0.10", "O 139 (Ga3) 3.68 -0.33 0.14", "O 77 (InGa2) 3.77 0.33 0.03", "O 129 (InGa3) 3.77 0.07 0.04", "O 160 (Ga3) 3.92 0.03 0.08", "O 156 (Ga3) 3.96 0.34 0.07", "O 76 (InGa3) 3.96 0.06 0.20"]}, "initial-state_shifts_in_r²SCAN_of_the_cell's_107_O_other_than_a_hydroxyl's": {"mean_change_from_the_perfect_film_of_the_16_within_4_Å_eV": 0.05, "greatest_eV": {"here": 0.79, "at_the_same_sites_in_the_perfect_film": 0.63}, "number_over_+0.8_eV": {"here": 0, "at_the_same_sites_in_the_perfect_film": 0}}, "rough_addition_to_the_shifts_beside_the_defect_if_it_were_alone,_with_no_background_or_free_carriers,_as_a_point_charge_in_the_film's_calculated_static_permittivity_eV": 0.2, "mean_seconds_for_one_hole_on_16_vCPUs,_with_the_last_two_starting_from_r²SCAN's_orbitals": {"the start in PBEsol": 342, "r²SCAN": 578, "LAK": 710, "HSE06": 3208}, "run_times": ["r²SCAN ground state, with core levels and field gradients, in VASP, 2 runs (180 to 181 atoms): 533 to 598 s each on 16 vCPUs (AMD EPYC).", "single points with a core hole in r²SCAN, then LAK, then HSE06, in VASP, 2 runs (181 atoms): 3,824 to 5,854 s each on 16 vCPUs (Intel Xeon).", "LAK ground state, with core levels and field gradients, in VASP (181 atoms): 545 s on 16 vCPUs (AMD EPYC).", "HSE06 ground state, with core levels and field gradients, in VASP (181 atoms): 4,492 s on 16 vCPUs (AMD EPYC)."]}